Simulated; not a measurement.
{"material": "ZrOs₂ on ZnO(0001)", "family": "contacts to zinc oxide and gallium oxide", "design": {"semiconductor": "ZnO", "face": "(0001)", "contact": "ZrOs2"}, "name": "ZrOs₂ on ZnO(0001)", "semiconductor": "ZnO", "semiconductor_face": "(0001)", "contact": "ZrOs2", "contact_structure": "relaxed from COD 1539255", "contact_space_group": "P6_3/mmc", "spin": "none, so any magnetic order is left out", "terminating_element": null, "segregated_element": null, "method": "Periodic cells of alternating semiconductor and contact, each with two interfaces and its own orientation of the contact, which takes the strain. The learned potential PET-MAD chose each cell's endings and arrangement. Our DFT code then relaxed all but the semiconductor's middle in r²SCAN (PAW, 480 eV). A barrier joins r²SCAN's Fermi level to the bulk's HSE06 band edges through the electrostatic potential in that middle, with spin–orbit coupling in the valence edge. It is the named face's, and the interface energy is the mean of that face's and the opposite one's. The interface energy is against the bulk semiconductor and the strained contact, whose strain energy is the learned potential's, at the chemical potentials given, which are in the middle of any range that is left free, and against the pure element for any added atoms. That with no reservoir has each cell at the potentials that favour it least, of those that the two crystals allow. A relaxation has settled once its forces are under 0.12 eV/Å and the next step promises under 0.03 eV, or once they are under 0.35 eV/Å and two steps have gained under 0.03 eV.", "check_against_measurements": {"summary": "This method failed its comparison with measurements on such contacts. Against published electron barriers of 28 contacts on ZnO and β-Ga₂O₃, it was 0.57 eV off (root mean square), and 0.28 eV too low on average. The difference between two contacts was 0.75 eV off, which is worse than the 0.25 eV of predicting none, as it makes barriers vary with the metal far more than measured ones do. Compounds and interface energies are unchecked. That comparison came before the search was made to favour stoichiometric faces, and a rerun of most of its cases was still worse than predicting none. The calculated gaps of ZnO and β-Ga₂O₃ are only 2.50 and 4.19 eV, against a measured 3.35 (as quoted in Allen's thesis, University of Canterbury, 2008) and 4.88 (as quoted by Mock et al., Physical Review B 96, 245205, 2017), so hole barriers are probably too low. So these values are this method's, and aren't known to be a real contact's.", "properties": {}}, "notes": ["on this polar face the barrier is rough, as the potential's slope in the semiconductor's middle is followed in a straight line to the face", "every interface is clean and at 0 K; the search lets the outer 3 to 4 Å of each crystal mix, which for a reactive metal can take up most or all of the contact, as that may be only 11 Å thick", "the search is short and can miss the lowest arrangement, and the barriers have no image lowering or band bending", "the k-mesh is shifted to leave out the zone's centre, so states at a band's very edge aren't sampled; a negative barrier means that the Fermi level lies in the band, and its size is rough", "VASP supplied the band edges' small steps from the k-mesh to the true extrema, and the spin–orbit shift", "in choosing the cells, any more or less O than a stoichiometric face has was priced at whichever end of the semiconductor's range of chemical potentials favours it least", "the search could add or remove outer atoms, so the element that meets the contact needn't be the one that usually ends this face"], "caution": "Some of these results are doubtful; see the notes after them.", "electron_barrier_eV": -0.64, "hole_barrier_eV": 3.14, "hse06_band_gap_eV": 2.5, "interface_energy_J_per_m2": -1.99, "interface_energy_with_no_reservoir_J_per_m2": 0.22, "values_are": "means over the cells", "cells_without_a_result": 0, "barrier_standard_error_eV": 0.27, "barrier_standard_error_is": "from the 0.27 eV by which such a contact's cells usually scatter", "chemical_potentials_against_the_elements_eV": {"Zn": -1.64, "O": -1.64, "Zr": -0.65, "Os": -0.32}, "cells": [{"contact_face": "(0001)", "contact_strains_percent": [-4.8, -4.8], "area_angstrom2": 63.6, "formula": "O64Os50Zn56Zr32", "electron_barrier_eV": -0.64, "hole_barrier_eV": 3.14, "interface_energy_J_per_m2": -1.99, "rough_electron_barrier_at_the_opposite_face_eV": 0.12, "depth_of_the_deepest_atom_whose_bonding_differs_from_the_bulks_angstrom": 5.5, "k_mesh": [4, 4, 1], "largest_force_eV_per_angstrom": 0.226, "relaxation_settled": true, "thickest_mixed_layer_angstrom": 2.2, "contact_atoms": 82, "contact_atoms_over_3.6_angstrom_from_the_semiconductors": 54, "structure_from_the_learned_potential": {"lattice_angstrom": [[-1.619, 8.415, 0.0], [-6.478, -5.61, 0.0], [-3.517, -3.215, 44.185]], "species": ["Os", "Os", "Os", "Os", "Os", "Os", "Os", "Os", "Os", "Zr", "Zr", "Zr", "Os", "Os", "Os", "Zr", "O", "O", "Zr", "O", "O", "Zr", "Zn", "O", "Zn", "O", "O", "Zr", "O", "Zn", "Zn", "Zn", "Zn", "Zn", "O", "O", "O", "O", "O", "O", "O", "Zn", "Zn", "Zn", "Zn", "Zn", "Zn", "Zn", "O", "O", "O", "O", "O", "O", "O", "Zn", "Zn", "Zn", "Zn", "Zn", "Zn", "Zn", "O", "O", "O", "O", "O", "O", "O", "Zn", "Zn", "Zn", "Zn", "Zn", "Zn", "Zn", "O", "O", "O", "O", "O", "O", "O", "Zn", "Zn", "Zn", "Zn", "Zn", "Zn", "Zn", "O", "O", "O", "O", "O", "O", "O", "Zn", "Zn", "Zn", "Zn", "Zn", "Zn", "Zn", "O", "O", "O", "O", "O", "O", "O", "Zn", "Zn", "Zn", "Zn", "Zn", "Zn", "Zn", "Zn", "Zn", "Zn", "O", "Zn", "O", "Zn", "Zn", "O", "O", "Zn", "O", "O", "O", "Zr", "O", "Zr", "Zr", "O", "Zr", "O", "O", "O", "O", "O", "Os", "Os", "Zr", "Zr", "Zr", "Os", "Os", "Os", "Os", "Os", "Os", "Os", "Os", "Os", "Zr", "Zr", "Zr", "Os", "Os", "Os", "Zr", "Zr", "Zr", "Os", "Os", "Os", "Os", "Os", "Os", "Os", "Os", "Os", "Zr", "Zr", "Zr", "Os", "Os", "Os", "Zr", "Zr", "Zr", "Os", "Os", "Os", "Os", "Os", "Os", "Os", "Os", "Os", "Zr", "Zr", "Zr", "Os", "Os", "Os", "Zr", "Zr", "Zr"], "cartesian_positions_angstrom": [[-6.675, 1.21, -16.202], [-2.717, 6.338, -16.158], [-5.94, -2.998, -16.108], [-0.256, 0.331, -16.14], [-1.853, 2.15, -16.062], [-3.538, 4.074, -16.017], [-3.468, -2.488, -16.004], [-5.095, -0.594, -15.979], [-4.313, 1.688, -15.849], [-1.062, 4.419, -14.548], [-5.962, 3.613, -14.4], [-2.542, -0.151, -14.259], [-1.553, 7.207, -14.071], [-4.891, -1.923, -13.761], [-3.175, 2.743, -13.747], [-5.422, 0.71, -13.05], [-5.807, 4.8, -12.723], [-2.267, 1.26, -12.652], [-3.812, 5.345, -12.643], [-6.682, 2.339, -12.658], [-1.367, -1.119, -12.58], [-0.242, 0.724, -12.044], [-6.812, -1.796, -11.903], [-3.544, 3.466, -11.71], [-4.346, -1.293, -11.25], [-4.635, 0.744, -11.074], [-2.806, -2.383, -10.693], [-3.077, 1.844, -10.575], [-1.44, 0.675, -10.358], [-1.212, 5.122, -10.056], [-5.492, 4.461, -10.019], [-6.8, 2.192, -9.951], [-2.831, 7.067, -9.958], [-6.348, -3.126, -9.854], [-3.241, 1.93, -8.485], [-1.618, 4.689, -8.168], [-4.874, 4.629, -8.129], [-4.863, -0.954, -8.23], [-1.601, -0.975, -8.064], [-6.473, 1.86, -8.048], [-6.472, -3.67, -8.014], [-3.272, -0.044, -7.634], [-4.832, 2.773, -7.507], [-6.404, -0.042, -7.492], [-1.676, 2.832, -7.506], [-3.266, 5.558, -7.478], [-0.024, 0.037, -7.441], [-4.794, -2.721, -7.435], [-4.843, -2.797, -5.489], [-6.473, -0.008, -5.528], [-3.236, 0.019, -5.638], [-4.839, 2.783, -5.559], [-0.005, 0.014, -5.492], [-1.649, 2.808, -5.564], [-3.248, 5.598, -5.522], [-6.486, -3.716, -4.9], [-1.618, 4.679, -4.896], [-4.832, -0.911, -4.899], [-6.48, 1.865, -4.904], [-1.644, -0.933, -4.914], [-3.237, 1.843, -4.892], [-4.856, 4.648, -4.89], [-6.478, -3.74, -2.929], [-1.619, 4.675, -2.929], [-4.858, -0.935, -2.929], [-6.478, 1.87, -2.929], [-1.619, -0.935, -2.929], [-3.239, 1.87, -2.929], [-4.858, 4.675, -2.929], [-4.858, -2.805, -2.296], [-6.478, 0.0, -2.296], [-3.239, 0.0, -2.296], [-4.858, 2.805, -2.296], [0.0, 0.0, -2.296], [-1.619, 2.805, -2.296], [-3.239, 5.61, -2.296], [-4.858, -2.805, -0.316], [-6.478, 0.0, -0.316], [-3.239, 0.0, -0.316], [-4.858, 2.805, -0.316], [0.0, 0.0, -0.316], [-1.619, 2.805, -0.316], [-3.239, 5.61, -0.316], [-6.478, -3.74, 0.316], [-1.619, 4.675, 0.316], [-4.858, -0.935, 0.316], [-6.478, 1.87, 0.316], [-1.619, -0.935, 0.316], [-3.239, 1.87, 0.316], [-4.858, 4.675, 0.316], [-6.478, -3.74, 2.296], [-1.619, 4.675, 2.296], [-4.858, -0.935, 2.296], [-6.478, 1.87, 2.296], [-1.619, -0.935, 2.296], [-3.239, 1.87, 2.296], [-4.858, 4.675, 2.296], [-4.858, -2.805, 2.929], [-6.478, 0.0, 2.929], [-3.239, 0.0, 2.929], [-4.858, 2.805, 2.929], [0.0, 0.0, 2.929], [-1.619, 2.805, 2.929], [-3.239, 5.61, 2.929], [-4.918, -2.814, 4.974], [-6.438, 0.021, 5.002], [-3.222, -0.08, 4.947], [-4.807, 2.82, 4.924], [-0.042, 0.067, 4.915], [-1.641, 2.823, 4.935], [-3.269, 5.568, 4.891], [-6.539, -3.704, 5.78], [-1.619, 4.703, 5.308], [-4.798, -0.991, 5.764], [-6.485, 1.98, 5.425], [-1.604, -1.006, 5.688], [-3.23, 1.793, 5.283], [-4.896, 4.675, 5.569], [-6.165, 0.167, 7.566], [-0.252, -0.146, 7.552], [-4.713, -2.415, 7.938], [-4.788, 4.805, 7.561], [-3.067, 5.996, 7.81], [-6.423, 2.108, 7.437], [-1.339, 2.054, 8.162], [-3.456, -0.082, 8.429], [-1.366, 4.982, 8.33], [-5.304, 0.228, 9.434], [-4.957, 3.046, 8.393], [-3.283, 1.89, 8.967], [-3.967, 6.933, 9.315], [-6.148, -2.735, 9.364], [-6.864, -0.856, 10.142], [-5.658, 3.18, 10.365], [-4.358, 1.571, 10.94], [-3.625, 6.503, 11.198], [-2.163, 4.986, 11.179], [-5.918, -4.013, 11.07], [-8.371, 2.412, 11.256], [-5.992, 0.442, 11.825], [-3.421, -0.248, 11.432], [-3.978, -2.716, 11.416], [-6.529, -2.091, 11.849], [-1.814, 0.672, 12.448], [-5.212, 3.872, 12.375], [-2.048, 3.47, 12.799], [-7.127, 1.818, 12.954], [-4.763, -1.246, 12.797], [-3.251, 7.318, 14.515], [-4.023, 5.079, 14.413], [-0.703, 1.303, 14.582], [-3.227, 0.885, 14.568], [-4.803, 2.638, 14.556], [-6.476, 4.585, 14.591], [-1.617, 5.516, 14.85], [-5.608, 0.372, 15.023], [-6.478, -2.006, 14.978], [-3.966, -1.525, 16.228], [-7.278, 2.287, 16.292], [-2.47, 3.142, 16.25], [-6.785, -0.569, 17.106], [-1.868, 0.361, 16.837], [-5.097, 4.106, 16.818], [-6.2, -3.347, 17.547], [-2.946, 5.972, 17.513], [-4.59, 1.274, 17.556], [-5.355, -1.051, 19.244], [-2.126, 8.303, 19.127], [-3.744, 3.628, 19.112], [-5.389, 5.532, 19.102], [-7.02, 0.87, 19.264], [-2.156, 1.787, 19.113], [-2.977, -0.592, 19.116], [-6.215, 3.155, 19.087], [-1.376, 4.078, 19.273], [-6.19, -3.4, 20.792], [-2.991, 5.983, 20.791], [-4.565, 1.319, 20.796], [-6.735, -0.57, 21.461], [-1.888, 0.364, 21.379], [-5.125, 4.105, 21.358], [-4.055, -1.491, 22.01], [-7.287, 2.219, 22.007], [-2.412, 3.174, 22.008], [-6.466, -2.003, 23.685], [-3.232, 7.352, 23.643], [-4.848, 2.671, 23.595], [-0.786, 1.32, 23.62], [-4.022, 5.056, 23.597], [-5.646, 0.382, 23.706], [-6.503, 4.583, 23.596], [-1.647, 5.517, 23.671], [-3.258, 0.841, 23.643], [-4.03, -1.526, 25.262], [-7.29, 2.259, 25.254], [-2.425, 3.168, 25.262], [-6.766, -0.568, 25.928], [-1.868, 0.385, 25.894], [-5.133, 4.096, 25.815], [-6.222, -3.347, 26.56], [-2.937, 5.981, 26.513], [-4.58, 1.27, 26.469]]}, "structure_relaxed_in_r2scan": {"lattice_angstrom": [[-1.619, 8.415, 0.0], [-6.478, -5.61, 0.0], [-3.558, -3.228, 44.317]], "species": ["Os", "Os", "Os", "Os", "Os", "Os", "Os", "Os", "Os", "Zr", "Zr", "Zr", "Os", "Os", "Os", "Zr", "O", "O", "Zr", "O", "O", "Zr", "Zn", "O", "Zn", "O", "O", "Zr", "O", "Zn", "Zn", "Zn", "Zn", "Zn", "O", "O", "O", "O", "O", "O", "O", "Zn", "Zn", "Zn", "Zn", "Zn", "Zn", "Zn", "O", "O", "O", "O", "O", "O", "O", "Zn", "Zn", "Zn", "Zn", "Zn", "Zn", "Zn", "O", "O", "O", "O", "O", "O", "O", "Zn", "Zn", "Zn", "Zn", "Zn", "Zn", "Zn", "O", "O", "O", "O", "O", "O", "O", "Zn", "Zn", "Zn", "Zn", "Zn", "Zn", "Zn", "O", "O", "O", "O", "O", "O", "O", "Zn", "Zn", "Zn", "Zn", "Zn", "Zn", "Zn", "O", "O", "O", "O", "O", "O", "O", "Zn", "Zn", "Zn", "Zn", "Zn", "Zn", "Zn", "Zn", "Zn", "Zn", "O", "Zn", "O", "Zn", "Zn", "O", "O", "Zn", "O", "O", "O", "Zr", "O", "Zr", "Zr", "O", "Zr", "O", "O", "O", "O", "O", "Os", "Os", "Zr", "Zr", "Zr", "Os", "Os", "Os", "Os", "Os", "Os", "Os", "Os", "Os", "Zr", "Zr", "Zr", "Os", "Os", "Os", "Zr", "Zr", "Zr", "Os", "Os", "Os", "Os", "Os", "Os", "Os", "Os", "Os", "Zr", "Zr", "Zr", "Os", "Os", "Os", "Zr", "Zr", "Zr", "Os", "Os", "Os", "Os", "Os", "Os", "Os", "Os", "Os", "Zr", "Zr", "Zr", "Os", "Os", "Os", "Zr", "Zr", "Zr"], "cartesian_positions_angstrom": [[-6.64, 1.195, -16.236], [-2.684, 6.313, -16.197], [-5.903, -3.028, -16.127], [-0.226, 0.291, -16.086], [-1.82, 2.118, -16.087], [-3.502, 4.045, -16.072], [-3.418, -2.5, -16.06], [-5.065, -0.618, -16.051], [-4.291, 1.67, -15.91], [-1.048, 4.378, -14.552], [-5.888, 3.63, -14.441], [-2.503, -0.117, -14.214], [-1.555, 7.067, -14.065], [-4.862, -1.888, -13.798], [-3.145, 2.75, -13.785], [-5.455, 0.681, -13.053], [-5.709, 4.819, -12.77], [-2.199, 1.261, -12.632], [-3.729, 5.332, -12.629], [-6.62, 2.404, -12.768], [-1.33, -1.118, -12.522], [-0.154, 0.676, -11.991], [-6.752, -1.874, -11.925], [-3.568, 3.461, -11.668], [-4.318, -1.336, -11.289], [-4.653, 0.716, -11.062], [-2.776, -2.381, -10.674], [-3.084, 1.822, -10.614], [-1.36, 0.759, -10.304], [-1.308, 4.969, -10.072], [-5.542, 4.456, -10.069], [-6.793, 2.134, -9.91], [-2.822, 7.105, -9.965], [-6.371, -3.148, -9.834], [-3.255, 1.917, -8.493], [-1.65, 4.692, -8.136], [-4.899, 4.625, -8.139], [-4.873, -0.946, -8.174], [-1.614, -0.961, -8.052], [-6.488, 1.85, -8.004], [-6.492, -3.657, -7.978], [-3.282, -0.018, -7.643], [-4.84, 2.776, -7.53], [-6.438, -0.054, -7.493], [-1.708, 2.826, -7.514], [-3.302, 5.572, -7.496], [-0.032, 0.043, -7.447], [-4.799, -2.728, -7.439], [-4.847, -2.797, -5.477], [-6.484, -0.011, -5.512], [-3.24, 0.024, -5.625], [-4.843, 2.785, -5.56], [-0.011, 0.016, -5.486], [-1.661, 2.809, -5.556], [-3.257, 5.603, -5.522], [-6.495, -3.711, -4.908], [-1.632, 4.681, -4.903], [-4.838, -0.91, -4.909], [-6.482, 1.867, -4.914], [-1.648, -0.93, -4.921], [-3.246, 1.848, -4.893], [-4.86, 4.647, -4.896], [-6.478, -3.74, -2.929], [-1.619, 4.675, -2.929], [-4.858, -0.935, -2.929], [-6.478, 1.87, -2.929], [-1.619, -0.935, -2.929], [-3.239, 1.87, -2.929], [-4.858, 4.675, -2.929], [-4.858, -2.805, -2.296], [-6.478, 0.0, -2.296], [-3.239, 0.0, -2.296], [-4.858, 2.805, -2.296], [0.0, 0.0, -2.296], [-1.619, 2.805, -2.296], [-3.239, 5.61, -2.296], [-4.858, -2.805, -0.316], [-6.478, 0.0, -0.316], [-3.239, 0.0, -0.316], [-4.858, 2.805, -0.316], [0.0, 0.0, -0.316], [-1.619, 2.805, -0.316], [-3.239, 5.61, -0.316], [-6.478, -3.74, 0.316], [-1.619, 4.675, 0.316], [-4.858, -0.935, 0.316], [-6.478, 1.87, 0.316], [-1.619, -0.935, 0.316], [-3.239, 1.87, 0.316], [-4.858, 4.675, 0.316], [-6.478, -3.74, 2.296], [-1.619, 4.675, 2.296], [-4.858, -0.935, 2.296], [-6.478, 1.87, 2.296], [-1.619, -0.935, 2.296], [-3.239, 1.87, 2.296], [-4.858, 4.675, 2.296], [-4.858, -2.805, 2.929], [-6.478, 0.0, 2.929], [-3.239, 0.0, 2.929], [-4.858, 2.805, 2.929], [0.0, 0.0, 2.929], [-1.619, 2.805, 2.929], [-3.239, 5.61, 2.929], [-4.805, -2.71, 4.872], [-6.412, 0.071, 4.989], [-3.171, -0.03, 4.942], [-4.779, 2.857, 4.922], [-0.02, 0.064, 4.863], [-1.577, 2.836, 4.955], [-3.201, 5.606, 4.899], [-6.412, -3.717, 5.67], [-1.566, 4.725, 5.349], [-4.76, -0.942, 5.804], [-6.474, 2.037, 5.486], [-1.53, -0.927, 5.777], [-3.192, 1.838, 5.226], [-4.85, 4.746, 5.583], [-6.194, 0.288, 7.598], [-0.226, 0.17, 7.855], [-5.343, -3.166, 7.718], [-4.861, 4.841, 7.553], [-3.155, 6.084, 7.849], [-6.456, 2.19, 7.47], [-1.827, 1.252, 9.466], [-4.012, -0.87, 8.335], [-1.438, 5.148, 8.298], [-5.362, 0.144, 9.446], [-5.002, 3.151, 8.465], [-3.546, 2.087, 9.215], [-4.146, 6.867, 9.385], [-6.012, -2.588, 9.45], [-7.012, -0.891, 10.085], [-5.835, 3.191, 10.444], [-4.478, 1.525, 10.944], [-3.75, 6.417, 11.256], [-2.358, 4.859, 11.139], [-6.006, -4.07, 10.978], [-8.468, 2.206, 11.325], [-6.172, 0.392, 11.778], [-3.569, -0.303, 11.537], [-4.078, -2.785, 11.562], [-6.69, -2.151, 11.821], [-1.883, 0.649, 12.419], [-5.257, 3.811, 12.464], [-2.2, 3.376, 12.777], [-7.21, 1.831, 12.978], [-5.04, -1.25, 12.715], [-3.28, 7.29, 14.543], [-4.068, 5.016, 14.527], [-0.769, 1.267, 14.597], [-3.262, 0.842, 14.619], [-4.878, 2.593, 14.654], [-6.528, 4.528, 14.671], [-1.651, 5.469, 14.811], [-5.627, 0.299, 14.976], [-6.552, -2.059, 14.973], [-3.974, -1.572, 16.135], [-7.334, 2.236, 16.256], [-2.523, 3.09, 16.208], [-6.826, -0.6, 17.106], [-1.881, 0.337, 16.874], [-5.119, 4.047, 16.905], [-6.211, -3.387, 17.592], [-2.99, 5.936, 17.559], [-4.615, 1.226, 17.595], [-5.387, -1.088, 19.266], [-2.149, 8.271, 19.184], [-3.76, 3.598, 19.192], [-5.417, 5.504, 19.17], [-7.046, 0.834, 19.283], [-2.183, 1.761, 19.161], [-3.008, -0.624, 19.158], [-6.24, 3.118, 19.166], [-1.393, 4.049, 19.307], [-6.21, -3.43, 20.794], [-3.012, 5.963, 20.799], [-4.595, 1.281, 20.786], [-6.76, -0.597, 21.5], [-1.91, 0.333, 21.436], [-5.144, 4.082, 21.432], [-4.071, -1.517, 22.131], [-7.303, 2.197, 22.113], [-2.442, 3.144, 22.098], [-6.485, -2.026, 23.749], [-3.254, 7.329, 23.714], [-4.877, 2.65, 23.676], [-0.804, 1.297, 23.679], [-4.051, 5.04, 23.695], [-5.666, 0.356, 23.769], [-6.53, 4.568, 23.689], [-1.674, 5.488, 23.724], [-3.287, 0.827, 23.711], [-4.058, -1.543, 25.332], [-7.324, 2.231, 25.288], [-2.441, 3.154, 25.294], [-6.804, -0.597, 26.013], [-1.878, 0.369, 25.976], [-5.16, 4.077, 25.928], [-6.23, -3.368, 26.727], [-2.959, 5.958, 26.662], [-4.594, 1.249, 26.598]]}}], "notes_on_the_results": {"notes": ["in cell 1 one or more of the contact's atoms have at least four O neighbours, as in their oxide, which the mixed layer's thickness can miss; the barrier is that of this reacted interface", "in cell 1 the two interfaces together hold much more O than the semiconductor's formula gives, as the search could add and remove atoms; a real contact with less O to draw on could have another barrier", "at electron barriers under 0.37 eV the Fermi level is inside r²SCAN's own conduction band, whose electrons may hold the barrier up", "in its cell the two crystals have mixed, so the interface isn't abrupt: the barrier there is that of the mixed layer found, and not of the contact's own crystal and face, and the interface energy includes the heat of that reaction, as far as this thin cell and short search let it go", "the search could add or remove atoms at the chemical potentials given, as if from a reservoir, and the interface energy includes what that gained; had the two crystals been their only source, with pure elements left over, the same cells would give 0.22 J/m², or less if those elements reacted in turn"]}, "run_times": ["structure search with the learned potential PET-MAD (202 atoms): 1,185 s on 16 vCPUs (AMD EPYC).", "r²SCAN relaxation in our DFT code (202 atoms): 1,042 s on 16 vCPUs (Intel Xeon).", "r²SCAN single point in our DFT code (202 atoms): 1,403 s on 60 vCPUs (Intel Xeon)."]}